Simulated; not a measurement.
{"formula": "LaMn6GaGe5", "space_group": "Amm2", "property": "Bader charges", "method": {"name": "r²SCAN, with Bader's analysis of the density", "program": "our DFT code", "known_error": "In our tests on over 100 crystals, our DFT code's and VASP's mean charges of an element differed by 0.01 e in the median, and by about 0.3 e at most, in perchlorates, where our DFT code's match a calculation with all the electrons."}, "notes": ["Sites are numbered by element in the order of the structure's list, and are given only where an element's atoms differ by 0.05 e or more.", "A Bader charge is not an oxidation state: in a salt it's usually smaller, and in an alloy it also counts how the atoms share the space.", "Our own script averages the atoms' charges, and gives any maximum of the density on a bond between two like atoms of a non-metal or metalloid to those atoms.", "Electrons between the atoms, as in an electride, count as an atom's unless the density has a maximum there.", "The remaining notes are on the crystal's structure and ground state.", "r²SCAN can give a metal moments that are too large, or that the real one lacks, and can choose the wrong order.", "r²SCAN's large moments on Mn made several metals' volumes over 5% too large in our tests."], "caution": "The crystal's structure or ground state is in some doubt; see the notes after the results.", "structure": {"cell": {"a": 8.263, "b": 5.488, "c": 9.503}, "sites": [["La", "2a", 0, 0, 0], ["Mn", "4c", 0.2593, 0, 0.4984], ["Mn", "8f", 0.2487, 0.2494, 0.2503], ["Ga", "2b", 0.5, 0, 0.6765], ["Ge", "2a", 0, 0, 0.3348], ["Ge", "2a", 0, 0, 0.6621], ["Ge", "2b", 0.5, 0, 0.3227], ["Ge", "4c", 0.3519, 0, 0.0029]], "relaxed_in": "r²SCAN", "starting_structure": "a calculated one, made by putting other elements into a structure from the Materials Project or the Crystallography Open Database and relaxing it with the learned potential PET-OMat"}, "values": {"mean_charges_e": {"La": 1.38, "Mn": 0.4, "Ga": -0.23, "Ge": -0.72}, "charges_of_unlike_sites_e": {"Mn1": 0.45, "Mn2": 0.38, "Ge1": -0.99, "Ge2": -0.92, "Ge3": -0.63, "Ge4": -0.52}, "mean_basin_volumes_Å3": {"La": 20.1, "Mn": 13.0, "Ga": 17.1, "Ge": 20.1}}, "ground_state": {"method": "r²SCAN", "program": "our DFT code", "energy_above_hull_meV_per_atom": 100, "magnetic_order": "antiferromagnetic"}, "notes_on_the_results": {"notes": ["The remaining notes are on the crystal's structure and ground state.", "The crystal's relaxation began in space group P-6m2 with 13 atoms in the primitive cell, and didn't keep that symmetry.", "A non-collinear magnetic order, of which none was calculated, is likely to be lower."]}, "run_times": {"this_property": ["Our DFT code, r²SCAN single point with Bader charges (26 atoms, 224 k-points, spin-polarised): 3.3 min on 16 vCPUs (AMD EPYC)."]}}